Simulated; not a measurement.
{"formula": "Zr2Mo3Ir", "space_group": "P6_3/mmc", "property": "relaxed structure and formation energy", "method": {"name": "r²SCAN", "program": "dft", "known_error": "On alloys and other crystals with few anions or none in our tests, it missed measured formation enthalpies by 0.05 eV per atom and volumes by 1.5% on average. Its competing phases and elements may have used any of our builds. Put on one zero, their energies agreed within 0.13 meV per atom in nine of ten, but about one magnetic run in fifty ended in another state."}, "notes": ["A learned potential took the relaxation's first steps, and DFT finished it. No distortion of lower symmetry was looked for, except any that an order of spins or orbitals brings, so the crystal may be unstable against one.", "The values with spin–orbit coupling rest on a further run, with no atom moved. All the others leave it out.", "The hull is built from a list of measured and predicted phases of these elements, in the same method. Most of those were relaxed by a learned potential and then loosely by DFT, which in a few left the potential's cell as it was.", "In our tests the cohesive energies of 22 transition metals missed by 0.4 eV per atom on average, and a compound carries its elements' errors in proportion.", "The states at the Fermi level are averaged over about 0.1 eV.", "The formation energy is relative to ω-Zr (lower in r²SCAN than its usual form), bcc Mo and fcc Ir.", "Our list of phases has no other structure of this formula, so none was compared."], "structure": {"cell": {"a": 5.214, "c": 9.043}, "sites": [["Zr", "4f", "1/3", "2/3", 0.0592], ["Mo", "6h", 0.8292, 0.6584, 0.25], ["Ir", "2a", 0, 0, 0]], "relaxed_in": "r²SCAN", "before_relaxation": {"source": "a calculated one, made by putting other elements into a structure from the Materials Project or the Crystallography Open Database and relaxing it with the learned potential PET-OMat", "space_group": "P6_3/mmc", "cell": {"a": 5.219, "c": 9.092}, "sites": [["Zr", "4f", "1/3", "2/3", 0.0608], ["Mo", "6h", 0.8295, 0.659, 0.25], ["Ir", "2a", 0, 0, 0]]}}, "values": {"formation_energy_eV_per_atom": -0.363, "energy_above_hull_meV_per_atom": 26, "cohesive_energy_eV_per_atom": 6.26, "band_gap_eV": 0.0, "states_at_fermi_level_per_eV_per_atom": 0.84, "unenhanced_sommerfeld_coefficient_mJ_per_K2_per_mol_of_atoms": 1.98, "density_g_per_cm3": 10.34, "volume_Å3_per_atom": 17.74, "magnetic_order": "none", "formation_energy_with_spin_orbit_eV_per_atom": -0.372, "band_gap_with_spin_orbit_eV": 0.0, "states_at_fermi_level_with_spin_orbit_per_eV_per_atom": 0.81, "dimensions_of_bonding": 3, "is_polar": false, "nearest_neighbours_Å": {"Mo–Mo": 2.54, "Mo–Ir": 2.74, "Zr–Ir": 3.06}, "neighbours": {"Zr": "3 Ir at 3.06 Å, 9 Mo (6 at 3.13 and 3 at 3.16 Å) and 4 Zr (3 at 3.19 and 1 at 3.45 Å)", "Mo": "4 Mo (2 at 2.54 and 2 at 2.67 Å), 2 Ir at 2.74 Å and 6 Zr (4 at 3.13 and 2 at 3.16 Å) [icosahedron]", "Ir": "6 Mo at 2.74 Å and 6 Zr at 3.06 Å [icosahedron]"}, "lowest_mixture_of_other_formulas": [{"formula": "ZrMo2", "space_group": "Fd-3m", "share_of_atoms": 0.5, "formation_energy_eV_per_atom": -0.13, "structure_is_from": "the Materials Project"}, {"formula": "ZrIr", "space_group": "Cmcm", "share_of_atoms": 0.333, "formation_energy_eV_per_atom": -0.972, "structure_is_from": "the Materials Project"}, {"formula": "Mo", "share_of_atoms": 0.167}], "energy_above_that_mixture_meV_per_atom": 26}, "notes_on_the_results": {"notes": ["No lower state came from starting with parallel or opposed spins."]}, "run_times": {"relaxation_and_ground_state": ["The learned potential PET-MAD, first guess at the structure, which DFT may not use (12 atoms): 11 s on 4 vCPUs (Intel Xeon).", "r²SCAN single point, 14 runs (12 atoms): from 6 s (196 k-points, light settings) to 46 s (196 k-points, spin-polarised, light settings) on 4 vCPUs, summing to 4.5 min.", "r²SCAN single point, 4 runs (spin-polarised, light settings): from 12 s (12 atoms, 196 k-points) to 32 s (24 atoms, 96 k-points) on 16 vCPUs (AMD EPYC), summing to 85 s.", "r²SCAN relaxation (12 atoms, 245 k-points, 5 steps): 14 s on 4 vCPUs (AMD EPYC 9R45).", "r²SCAN single point with band energies (12 atoms, 320 k-points, bands at 125 k-points): 12 s on 16 vCPUs (AMD EPYC).", "r²SCAN single point with density of states (12 atoms, 144 k-points, 1,152-point k-mesh for the density of states): 10 s on 16 vCPUs (AMD EPYC).", "r²SCAN+SOC single point with density of states (12 atoms, 144 k-points, 1,152-point k-mesh for the density of states): 3 s on one H100 GPU.", "Together these used 48 vCPU-minutes and 3 s of an H100."]}}